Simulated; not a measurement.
{"subject": "Segregation of O to the coincidence interface of Ir(111) with Ta-terminated WC-type TaN(0001)", "series": ["Guests at the coincidence interface of Ir(111) with Ta-terminated WC-type TaN(0001), in which the guest changes", "O at the interfaces of Ir (fcc), in which the other material or the faces that meet changes"], "method": "Plane-wave PAW r²SCAN, at a cutoff of 570 eV, with no spin–orbit coupling, zero-point energy or entropy. The periodic cell has 187 sites and one guest for every 1.02 nm² of the interface, 10.9 Å from its images. Its size is fixed, and its second interface, whose atoms are held, is 13.4 Å away across the Ir. The learned potential PET-MAD proposed forms at the interface from 72 starts. r²SCAN relaxed 6 of those forms, mostly the likeliest to be lowest. The perfect crystal, in a cell of 108 sites, was searched likewise. The starts had the guest both on sites and in holes, and an atom that it replaces goes to the perfect crystal. A guest beside a vacancy wasn't tried, and a large one may lie lower there. Nor was it tried on the sites of the TaN or inside that, where it may lie lower. Relaxations ran to 0.015 eV/Å, looser than the program's default, on 4 k-points with a Gaussian smearing of 0.25 eV. Each energy is a single point on 25 k-points, at a smearing of 0.15 eV, with a search for lower electronic states, extrapolated to no smearing. In those the program solves a few k-points and interpolates to the rest, which isn't its default, and the search's trials take a coarser mesh. The other cells' meshes are about as dense. The other methods are such single points on r²SCAN's lowest structures, scaled to their own volume of Ir: PBEsol (510 eV, lengths × 0.9959) and RPBE (510 eV, lengths × 1.011). Neighbours are an element's atoms up to 1.25 times as far as its nearest. A segregation energy is a form's energy less that of the guest's lowest form in the perfect crystal, so a negative one means that the interface binds it. Whether the guest would dissolve or precipitate isn't tested.", "known_errors": "In our tests on 6 cases at interfaces, twice the area moved the lowest segregation energy by 0.04 eV on average (8% of the mean size, and at most 0.11 eV), and the change in the work of separation by 0.07 eV on average (8% of the mean size, and at most 0.18 eV). Harder searches on other potentials found a form over 0.05 eV lower, in the bulk or at the interface, in none of 20 random cases, and on the faces in 4 of 20. None of those tests had a compound wire or SiO2. ", "lab_check": "Too few measurements could be compared to pass or fail our segregation energies at interfaces. Against the only one, a loosely measured enthalpy at Al's interface with Al₂O₃, r²SCAN bound the guest too weakly, by 57% of the measured size.", "clean_interface": {"method": "r²SCAN", "surface_cells_of_wire_and_partner": [16, 13], "angle_between_their_shortest_lattice_vectors_deg": 13.9, "wire_strain_percent": 0, "partner_principal_strains_percent": [2.7, 2.7], "wire_thickness_A": 13.4, "partner_thickness_A": 10.9, "wire_atoms_in_a_full_layer": 16, "wire_atoms_added_at_the_interface": 0, "wires_outer_layers": [{"atoms": 16, "spacing_from_the_partners_first_layer_A": 2.27}], "pairs_across_the_interface": {"Ir-N": {"shortest_A": 3.61}, "Ir-Ta": {"shortest_A": 2.5, "within_3.73_A": {"pairs_per_nm2": 52.7, "mean_A": 3.01}}}, "work_of_separation_J_m2": 6.1, "work_of_parting_one_layer_within_the_wire_J_m2": 3.76, "found_by": "learned potentials' searches over translations and the number of the wire's atoms, with the lowest forms relaxed in r²SCAN. The orientation and termination were chosen, and the interface was kept sharp."}, "in_the_perfect_crystal": [{"form": "in place of Ir", "r²SCAN": {"site_without_the_guest": {"neighbours": "12 Ir at a mean 2.72 Å", "Voronoi_volume_A3": 14.2}, "guest_off_that_site_A": 1.2, "guest_to_neighbours_A": {"Ir": [1.98, 1.98, 1.98]}, "guest_Voronoi_volume_A3": 13.6, "largest_move_of_the_host_A": 0.14, "guest_Bader_charge_e": -0.85, "guest_Hirshfeld_moment_muB": 0.0}, "PBEsol": {"guest_Hirshfeld_moment_muB": 0.0}, "RPBE": {"guest_Hirshfeld_moment_muB": 0.0}}, {"form": "interstitial", "r²SCAN": {"nearest_site_of_the_clean_cell_A": 1.66, "guest_to_neighbours_A": {"Ir": [1.94, 1.94, 1.94, 1.94]}, "guest_Voronoi_volume_A3": 10.7, "largest_move_of_the_host_A": 0.28, "guest_Bader_charge_e": -0.95, "guest_Hirshfeld_moment_muB": 0.0, "above_the_lowest_eV": 0.3}}], "at_the_interface": [{"form": "interstitial, 0.9 Å from the plane, towards the TaN", "such_places_per_nm2": 0.98, "r²SCAN": {"nearest_site_of_the_clean_cell_A": 1.83, "guest_to_neighbours_A": {"Ta": [1.97, 1.97, 1.97], "N": [2.51, 2.51, 2.51]}, "guest_Voronoi_volume_A3": 11.1, "largest_move_of_the_host_A": 0.15, "guest_Bader_charge_e": -1.23, "guest_Hirshfeld_moment_muB": 0.0, "segregation_energy_eV": -4.53}, "PBEsol": {"guest_Hirshfeld_moment_muB": 0.0}, "RPBE": {"guest_Hirshfeld_moment_muB": 0.0}}, {"form": "interstitial, 0.7 Å from the plane, towards the TaN", "such_places_per_nm2": 2.93, "r²SCAN": {"nearest_site_of_the_clean_cell_A": 1.74, "guest_to_neighbours_A": {"Ta": [1.95, 2.01, 2.03], "Ir": [2.14], "N": [2.57, 2.63, 2.69]}, "guest_Voronoi_volume_A3": 10.8, "largest_move_of_the_host_A": 0.27, "guest_Bader_charge_e": -1.23, "guest_Hirshfeld_moment_muB": 0.0, "segregation_energy_eV": -4.03}}, {"form": "interstitial, 0.7 Å from the plane, towards the TaN", "such_places_per_nm2": 2.93, "r²SCAN": {"nearest_site_of_the_clean_cell_A": 1.73, "guest_to_neighbours_A": {"Ta": [1.97, 1.97, 2.02], "Ir": [2.09], "N": [2.58, 2.62, 2.64]}, "guest_Voronoi_volume_A3": 10.6, "largest_move_of_the_host_A": 0.24, "guest_Bader_charge_e": -1.24, "guest_Hirshfeld_moment_muB": 0.0, "segregation_energy_eV": -3.97}}, {"form": "interstitial, 1.0 Å from the plane, towards the TaN", "such_places_per_nm2": 2.93, "r²SCAN": {"nearest_site_of_the_clean_cell_A": 1.63, "guest_to_neighbours_A": {"Ta": [1.94, 1.94, 1.96], "N": [2.45, 2.47, 2.53], "Ir": [2.61, 2.82, 3.12, 3.26]}, "guest_Voronoi_volume_A3": 10.6, "largest_move_of_the_host_A": 0.31, "guest_Bader_charge_e": -1.23, "guest_Hirshfeld_moment_muB": 0.0, "segregation_energy_eV": -3.9}}, {"form": "off its site, 0.7 Å from the plane, towards the TaN, with one Ir site (the roomiest) left empty 1.9 Å away", "such_places_per_nm2": 2.93, "r²SCAN": {"site_without_the_guest": {"neighbours": "2 Ta at a mean 2.80 Å and 9 Ir at a mean 2.74 Å", "Voronoi_volume_A3": 15.0}, "guest_off_that_site_A": 1.92, "guest_to_neighbours_A": {"Ta": [1.92, 1.96, 2.0], "N": [2.59, 2.67, 2.73]}, "guest_Voronoi_volume_A3": 13.4, "largest_move_of_the_host_A": 0.26, "guest_Bader_charge_e": -1.25, "guest_Hirshfeld_moment_muB": 0.0, "segregation_energy_eV": -3.56}}, {"form": "interstitial, 0.8 Å from the plane, towards the TaN", "such_places_per_nm2": 2.93, "r²SCAN": {"nearest_site_of_the_clean_cell_A": 1.57, "guest_to_neighbours_A": {"Ta": [1.94, 1.96, 2.04], "Ir": [2.15], "N": [2.53, 2.56, 2.71]}, "guest_Voronoi_volume_A3": 10.3, "largest_move_of_the_host_A": 0.46, "guest_Bader_charge_e": -1.22, "guest_Hirshfeld_moment_muB": 0.0, "segregation_energy_eV": -3.25}}], "lowest_form": {"segregation_energy_eV": {"r²SCAN": -4.53, "PBEsol": -4.56, "RPBE": -4.25}, "agreement": "The methods agree on the sign. In r²SCAN, PBEsol and RPBE the interface binds the guest. They span 0.31 eV, or 7% of the largest."}, "cohesion": {"method": "The cell is parted between its two materials by 13 Å of vacuum, with a dipole correction, and relaxed. The change in the work of separation is the guest's energy on the faces less that in its lowest form at the interface (Rice and Wang's measure), so a positive one strengthens it and a negative one embrittles it. This is ideal brittle parting, with no plasticity, and it matters only as far as the guest gathers there. r²SCAN relaxed 5 of the potential's forms on the faces. The two materials stay joined at the cell's second interface.", "lab_check": "This sort missed its lab check, of the sign of a guest's effect on adhesion. With the guest in the lowest form that counted on either face, r²SCAN (in some cases r²SCAN+rVV10) had the right sign in 12 of 13 cases where it lowers a measured adhesion, and in 6 of 11 where it raises one (3 of 11 before we found values on oxides' faces unsound, and stopped counting them). With the guest kept on the wire's face those were 9 of 13 and 9 of 11. Most of the measurements are loose, and a bare face can be far more reactive than a real one.", "doubts": ["Some of these results are doubtful; see the notes after them."], "with_the_guest_on_the_face_of_the_wire": {"form": "added, 1.3 Å beyond the outermost plane of the face of Ir", "r²SCAN": {"guest_to_neighbours_A": {"Ir": [2.04, 2.04, 2.04]}, "largest_move_of_the_host_A": 0.09, "guest_Bader_charge_e": -0.81, "guest_Hirshfeld_moment_muB": 0.0, "change_in_work_function_eV": 0.07, "segregation_energy_eV": -3.74}, "PBEsol": {"guest_Hirshfeld_moment_muB": 0.0}, "RPBE": {"guest_Hirshfeld_moment_muB": 0.0}, "change_in_work_of_separation_eV_per_guest": {"r²SCAN": 0.79, "PBEsol": 0.49, "RPBE": 0.55}, "at_this_coverage": {"r²SCAN": {"J_m2": 0.12, "percent_of_the_clean_work": 2.0}}, "agreement": "The methods agree on the sign. In r²SCAN, PBEsol and RPBE it raises the work of this parting, which isn't the easiest. They span 0.30 eV, or 38% of the largest."}, "with_the_guest_on_the_face_of_the_other_material": {"form": "added, 1.1 Å beyond the outermost plane of the face of TaN", "r²SCAN": {"guest_to_neighbours_A": {"Ta": [2.06, 2.06, 2.06], "N": [2.62]}, "largest_move_of_the_host_A": 0.04, "guest_Bader_charge_e": -1.25, "guest_Hirshfeld_moment_muB": 0.0, "change_in_work_function_eV": -0.02, "segregation_energy_eV": -7.58}, "PBEsol": {"guest_Hirshfeld_moment_muB": 0.0}, "RPBE": {"guest_Hirshfeld_moment_muB": 0.0}, "change_in_work_of_separation_eV_per_guest": {"r²SCAN": -3.05, "PBEsol": -3.15, "RPBE": -3.08}, "at_this_coverage": {"r²SCAN": {"J_m2": -0.48, "percent_of_the_clean_work": -7.8}}, "agreement": "The methods agree on the sign. In r²SCAN, PBEsol and RPBE it lowers the work of separation of the interface. They span 0.10 eV, or 3% of the largest."}, "notes_on_the_results": {"doubts": ["In r²SCAN, on the faces, the cell without the guest is magnetic, which may be an artefact.", "The clean Ir parts more easily within itself, so this isn't where the joint would break, and its own atoms may also gain by staying on the other face."]}}, "structure": {"about": "The lowest form at the interface, relaxed in r²SCAN, in Å, from the guest outwards. The interface is normal to z.", "cell": [[10.875, 0.0, 0.0], [-5.437, 9.418, 0.0], [-5.437, 3.139, 24.319]], "atoms": "O 0.00 0.00 0.00; Ta -1.92 0.43 0.16; Ta 1.33 1.45 0.16; Ta 0.59 -1.87 0.16; N -0.44 1.78 1.71; N 1.76 -0.51 1.71; N -1.32 -1.27 1.71; Ir -0.06 -1.58 -2.32; Ir 1.40 0.74 -2.32; Ir -1.34 0.84 -2.32; Ta -2.45 -2.46 0.23; Ta 3.36 -0.89 0.23; Ta -0.91 3.35 0.23; Ta 1.25 1.21 3.06; Ta 0.42 -1.69 3.06; Ta -1.67 0.48 3.06; Ir 2.61 -1.62 -2.07; Ir 0.10 3.08 -2.06; Ir -2.72 -1.45 -2.07; N 2.52 2.45 1.69; N -3.38 0.95 1.69; N 0.87 -3.41 1.69; Ir 1.21 -3.89 -1.96; Ir 2.76 2.99 -1.97; Ir -3.97 0.90 -1.96; Ta 4.17 2.01 0.24; Ta -0.35 -4.62 0.24; Ta -3.83 2.61 0.24; Ta -0.84 3.39 3.09; Ta 3.35 -0.96 3.09; Ir -1.45 -3.94 -2.02; Ta -2.51 -2.42 3.09; Ir 4.14 0.72 -2.02; Ir -2.69 3.23 -2.02; Ir 1.35 -0.83 -4.43; Ir 0.04 1.59 -4.43; Ir -1.40 -0.76 -4.43; Ta -4.71 -0.29 0.21; Ta 2.60 -3.94 0.21; Ta 2.11 4.23 0.21; N 1.67 -0.48 4.51; N -0.42 1.68 4.51; N -1.25 -1.21 4.51; N 0.41 4.60 1.66; N 3.78 -2.66 1.66; N -4.19 -1.94 1.66; N -2.53 3.85 1.70; N 4.60 0.27 1.70; N -2.07 -4.12 1.70; Ir -0.04 -3.17 -4.38; Ir 2.76 1.55 -4.38; Ir -2.72 1.61 -4.38; Ta 2.09 4.11 3.08; Ta 2.51 -3.87 3.08; Ta -4.60 -0.25 3.08; Ta -3.77 2.65 3.09; N 2.50 2.42 4.51; N -3.34 0.95 4.51; N 0.85 -3.37 4.51; Ir -2.74 -3.11 -4.33; Ir 4.06 -0.82 -4.33; Ir 5.41 -1.59 -2.06; Ir -1.32 3.93 -4.33; Ir 2.72 -3.17 -4.34; Ir 1.38 3.94 -4.34; Ir -4.11 -0.77 -4.34; Ir 4.11 -3.94 -2.06; Ta 1.24 1.21 5.94; Ta 0.43 -1.69 5.94; Ta -1.67 0.47 5.94; Ta 5.44 -3.14 0.19; N 0.41 4.59 4.52; N 3.77 -2.65 4.52; N 4.60 0.24 4.52; N -2.51 3.86 4.52; N -4.18 -1.94 4.52; N -2.09 -4.11 4.52; N -5.44 3.14 1.72; Ir -5.44 3.14 -1.91; Ir 0.00 0.00 -6.60; Ta -0.85 3.38 5.95; Ta 3.35 -0.95 5.95; Ta -2.50 -2.42 5.95; Ta 5.44 -3.14 3.07; Ir -5.43 1.57 -4.30; Ir -4.08 3.93 -4.30; Ir 2.72 0.00 -6.58; Ir -1.36 -2.35 -6.58; Ir -1.36 2.36 -6.58; Ir 1.36 -2.38 -6.58; Ir 1.38 2.37 -6.58; Ir -2.74 0.02 -6.58; Ta -3.77 2.65 5.93; Ta 2.08 4.11 5.94; Ta -4.60 -0.25 5.94; Ta 2.51 -3.86 5.94; N -0.46 1.68 7.37; N -1.22 -1.24 7.37; N 1.68 -0.44 7.37; Ta -6.70 1.94 3.09; Ir 5.44 -3.14 -4.35; N -5.44 3.14 4.51; Ir 4.07 -2.36 -6.55; Ir 0.00 -4.72 -6.54; Ir 4.09 2.36 -6.54; Ir -4.09 2.36 -6.54; Ir 6.79 -3.89 -2.06; N 2.51 2.45 7.33; N -3.37 0.94 7.33; N 0.87 -3.40 7.33; Ta -5.85 4.83 3.10; Ir 5.42 0.02 -6.55; Ir 2.71 -4.73 -6.55; Ta 5.44 -3.14 5.95; N -2.54 3.85 7.33; N 0.40 4.59 7.36; N -4.17 -1.95 7.36; N 3.77 -2.64 7.36; Ir 0.01 -1.58 -8.79; Ir 1.36 0.80 -8.79; Ir -1.37 0.78 -8.79; Ir -6.80 3.92 -4.30; Ta 1.23 1.35 8.82; Ta -1.78 0.39 8.82; Ta 0.56 -1.74 8.82; Ta -6.70 1.94 5.93; Ir 2.72 -1.55 -8.77; Ir -2.70 -1.59 -8.77; Ir -0.02 3.13 -8.77; Ta -0.94 3.34 8.82; Ta 3.36 -0.85 8.82; Ta -2.42 -2.49 8.82; Ta -5.85 4.83 5.93; N -5.44 3.14 7.31; N -6.27 0.27 7.33; Ir 1.36 -3.93 -8.78; Ir -4.09 0.79 -8.78; Ir 2.73 3.15 -8.78; Ir -1.34 -3.94 -8.78; Ir 4.08 0.81 -8.78; Ir -2.74 3.13 -8.78; Ir 6.79 -2.35 -6.55; Ir 5.44 -4.71 -6.55; Ta -3.83 2.60 8.79; Ta -4.67 -0.25 8.81; Ir 4.07 -3.93 -8.74; Ir 5.44 -1.56 -8.74; Ta -2.88 5.50 8.81; Ta 5.44 -3.14 8.80; Ir -5.44 3.14 -8.80; Ir -0.03 1.56 -11.00; Ir -1.33 -0.81 -11.00; Ir 1.37 -0.75 -11.00; Ta -6.71 2.02 8.79; Ir -1.27 0.85 11.22; Ir 1.38 0.67 11.22; Ir -0.11 -1.53 11.22; Ir 2.69 1.59 -11.00; Ir -2.72 1.54 -11.00; Ir 0.03 -3.12 -11.00; Ir 8.17 -4.70 -6.55; Ir 0.11 3.14 11.09; Ir -2.78 -1.47 11.09; Ir 2.66 -1.67 11.09; Ta -5.77 4.80 8.79; Ir 2.73 -3.09 -10.96; Ir 4.09 -0.73 -10.96; Ir -3.94 0.89 11.01; N -7.50 5.29 7.33; Ir 6.80 -3.93 -8.74; Ir -2.67 3.26 11.03; Ir 1.35 -5.47 -11.01; Ir 5.46 1.57 -11.01; Ir -1.31 5.50 11.03; Ir -5.45 -1.62 11.03; Ir 5.44 -3.14 -10.89; Ir -5.44 3.14 10.95; Ir 4.02 -5.51 -10.96; Ir -6.71 0.68 11.03; Ir 6.83 -0.83 -10.96; Ir -4.24 5.56 11.01; Ta -8.76 4.17 8.81; Ir 6.74 -5.51 -10.96; Ir -8.13 2.96 11.01; Ir 8.19 -3.18 -10.96; Ir -6.93 5.47 11.03; Ir 9.50 -5.51 -11.01; Ir -9.55 5.53 11.03"}, "run_times": ["relaxations with the learned potential PET-MAD, which propose the guest's sites, 3 runs (108 to 187 atoms): 132 to 817 s each on 16 vCPUs (AMD EPYC, Intel Xeon).", "r²SCAN relaxation, 3 runs (108 to 109 atoms): 135 to 281 s each on 8 vCPUs (AMD EPYC).", "r²SCAN single point, with a search for lower electronic states, in the DFT code (108 atoms): 302 s on 16 vCPUs (AMD EPYC).", "r²SCAN single point, with a search for lower electronic states, in the DFT code, 11 runs (108 to 188 atoms): 45 to 360 s each on one H200.", "r²SCAN single point, with a search for lower electronic states, in the DFT code (109 atoms): 46 s on one H100.", "PBEsol stresses of the perfect crystal, for its lattice, in the DFT code (1 atoms): 5 s on 16 vCPUs (AMD EPYC).", "PBEsol single point, with a search for lower electronic states, in the DFT code, 6 runs (108 to 188 atoms): 22 to 106 s each on one H200.", "RPBE stresses of the perfect crystal, for its lattice, in the DFT code (1 atoms): 5 s on 16 vCPUs (AMD EPYC).", "RPBE single point, with a search for lower electronic states, in the DFT code, 5 runs (108 to 188 atoms): 25 to 173 s each on one H200.", "RPBE single point, with a search for lower electronic states, in the DFT code (108 atoms): 30 s on one H100.", "r²SCAN relaxation (187 atoms): 408 s on 16 vCPUs (AMD EPYC).", "r²SCAN relaxation, 16 runs (187 to 188 atoms): 19 to 110 s each on one H200.", "r²SCAN single point, with a search for lower electronic states, in the DFT code (187 atoms): 1,683 s on 32 vCPUs (AMD EPYC).", "PBEsol single point, with a search for lower electronic states, in the DFT code, 2 runs (187 to 188 atoms): 1,321 to 1,574 s each on 16 vCPUs (AMD EPYC).", "RPBE single point, with a search for lower electronic states, in the DFT code, 2 runs (187 to 188 atoms): 1,773 to 1,831 s each on 16 vCPUs (AMD EPYC)."]}